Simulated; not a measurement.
{"formula": "Bi2ZnCrO6", "space_group": "Cm", "property": "magnetic ordering temperature, exchange couplings and magnons", "method": {"name": "r²SCAN+U (U = 1 eV on Cr) fit to collinear orders' energies, with a classical Monte Carlo", "program": "The DFT code and UppASD 6.0.2", "known_error": "On oxides and fluorides with a U it was mostly too low, and came within a quarter of the measured ordering temperature for 7 of 9 in our first test but only 1 of 11 in a second, where it gave 0.1 to 2 times the measured one, and it was far too high for a ferromagnetic iodide."}, "notes": ["The couplings are from the energies of collinear orders, with the relaxed crystal held. 28 runs were made, in cells of up to 40 atoms. The k-meshes have 18 to 48 points.", "The magnons are from linear spin-wave theory without anisotropy.", "The Curie–Weiss temperature is much rougher than an ordering temperature, and can have the wrong sign where couplings compete.", "A coupling's neighbours are the number of such pairs that an atom of its first site has, on average.", "With the same couplings, quantum spins S would have mean-field and Curie–Weiss temperatures (S + 1)/S times as large as these classical ones.", "With a U the couplings and magnons may still be too strong. Classical spins order too low, which can hide that in the temperature.", "The values leave out spin–orbit coupling.", "The remaining notes are on the crystal's structure and ground state.", "In our tests on oxides, the gap in r²SCAN with a U missed measured ones by 0.5 eV on average, and was about as often too wide as too narrow.", "r²SCAN+U can choose the wrong magnetic order, or give one to a crystal that really has none."], "structure": {"cell": {"a": 7.491, "b": 7.745, "c": 5.676, "beta": 128.7}, "sites": [["Bi", "4b", 0, 0.2286, 0], ["Zn", "2a", 0.4852, 0, 0.4655], ["Cr", "2a", 0.9248, 0, 0.3808], ["O", "2a", 0.0972, 0, 0.7745], ["O", "2a", 0.1541, 0, 0.321], ["O", "2a", 0.638, 0, 0.2645], ["O", "2a", 0.7406, 0, 0.8858], ["O", "4b", 0.3993, 0.2484, 0.307]], "relaxed_in": "r²SCAN+U (U = 1 eV on Cr)", "starting_structure": "a calculated one from the Alexandria database"}, "values": {"neel_temperature_K": 17, "mean_field_temperature_K": 22, "curie_weiss_temperature_K": 5.7, "model_keeps_the_order": true, "magnon_bandwidth_meV": 9.4, "fastest_magnon_speed_km_per_s": 2.3, "slowest_magnon_speed_km_per_s": 1.2, "mean_spins_with_what_they_induce_μB": {"Cr": 2.0}, "chief_couplings": [{"pair": "Cr–Cr", "distance_Å": 5.39, "neighbours": 4, "spins": "opposed", "J_meV": -0.15}, {"pair": "Cr–Cr", "distance_Å": 5.68, "neighbours": 2, "spins": "opposed", "J_meV": -0.66}, {"pair": "Cr–Cr", "distance_Å": 5.89, "neighbours": 4, "spins": "parallel", "J_meV": 0.89}, {"pair": "Cr–Cr", "distance_Å": 5.93, "neighbours": 2, "spins": "opposed", "J_meV": -0.11}, {"pair": "Cr–Cr", "distance_Å": 9.37, "neighbours": 4, "spins": "parallel", "J_meV": 0.01}]}, "ground_state": {"method": "r²SCAN+U", "program": "dft", "energy_above_hull_meV_per_atom": 88, "magnetic_order": "antiferromagnetic"}, "notes_on_the_results": {"notes": ["They are fitted to E = −Σ J e·e over pairs of unit vectors, so a positive J favours parallel spins. There are 8 couplings, out to 9.4 Å, which take in those of longer bonds. Of the couplings, 3 are too small to tell from none, and taken as none. The fit misses the energies by 0.02 meV per spin, where those energies span 5.2 meV per spin.", "All of one atom's couplings add up to: Cr +5.77 meV. In such a sum each counts as positive where it favours this order. In the model, parallel spins lie 2.1 meV per spin above this order, with the structure held.", "In the model this order is stable against every small turn, so no spiral, canting or other order lies lower."]}, "run_times": {"this_property": ["r²SCAN+U single point, 6 runs (20 atoms, 36 k-points, spin-polarised): 15 to 34 s each on 4 vCPUs, summing to 2.4 min.", "r²SCAN+U single point, 22 runs (spin-polarised): from 9 s (20 atoms, 48 k-points) to 55 s (40 atoms, 24 k-points) on 16 vCPUs, summing to 8.6 min.", "UppASD, classical Heisenberg Monte Carlo temperature scan with the model's ground state and spin waves (2 spins and 16 couplings per cell, supercells of some thousands of spins): 15 s on 16 vCPUs (AMD EPYC).", "Together these used 2.5 vCPU-hours."]}}